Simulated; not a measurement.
{"formula": "CrMn2Rh", "space_group": "P4/mmm", "property": "magnetic ground state among collinear orders", "method": {"name": "r²SCAN", "program": "dft", "known_error": "On metals of V to Ni other than oxides and halides in our tests, it told rightly whether a magnet has a net moment or is an antiferromagnet in 82 of 96, made strong magnets' net moments 14% too large on average, and gave moments to 13 of 22 that have no magnetic order. Its competing phases and elements may have used any of our builds. Put on one zero, their energies agreed within 0.13 meV per atom in nine of ten, but about one magnetic run in fifty ended in another state."}, "notes": ["The moments are spins alone, and a site's is that within a sphere whose radius is about 0.4 of its atom's shortest bond.", "The polarisation is averaged over about 0.1 eV.", "Moments that are too large can reverse the polarisation's sign, as they do in iron.", "r²SCAN puts the magnetic metals Cr, Fe and Co too low in energy beside many of their compounds, so one that has been made can seem unstable, most of all where that element is among its competing phases.", "In our tests r²SCAN made most magnetic metals' net moments too large, a few by over half. A weak moment can be several times too large, and even a large one may not be real.", "r²SCAN's large moments on Mn made several metals' volumes over 5% too large in our tests."], "caution": "Some of these results are doubtful; see the notes after them.", "structure": {"cell": {"a": 3.07, "c": 5.904}, "sites": [["Cr", "1a", 0, 0, 0], ["Mn", "2h", 0.5, 0.5, 0.2486], ["Rh", "1b", 0, 0, 0.5]], "relaxed_in": "r²SCAN", "starting_structure": "a calculated one from the Alexandria database"}, "values": {"magnetic_order": "ferrimagnetic", "kind_of_order_is_decided_in_this_method": true, "net_moment_μB_per_formula_unit": 5.01, "magnetisation_T": 1.05, "site_moments_μB": {"Cr": -2.91, "Mn": 3.73, "Rh": 0.65}, "spin_polarisation_at_fermi_level_percent": 54, "list_of_orders": [{"order": "the ground state's order (spins opposed in all of the Cr–Mn pairs at 2.62 Å, none of the Mn–Mn pairs at 2.94 Å and none at 2.97 Å)", "energy_meV_per_magnetic_atom": 0}, {"order": "spins opposed in all of the Cr–Mn pairs at 2.62 Å, none of the Mn–Mn pairs at 2.94 Å and all at 2.97 Å", "energy_meV_per_magnetic_atom": 91}, {"order": "spins opposed in half of the Cr–Mn pairs at 2.62 Å, all of the Mn–Mn pairs at 2.94 Å and all at 2.97 Å", "energy_meV_per_magnetic_atom": 290}]}, "ground_state": {"method": "r²SCAN", "program": "dft", "energy_above_hull_meV_per_atom": 47}, "notes_on_the_results": {"notes": ["By their coarse meshes of k-points, the list's energies can be several meV off.", "The crystal lies 47 meV per atom above another structure of this formula, one built by analogy with a form of CrMn₂Co, in space group Fm-3m.", "Spins are opposed in all of the Cr–Mn pairs at 2.62 Å and in none of the Mn–Mn pairs at 2.94 Å.", "This is the lowest state found from 15 collinear starts. The list's distances and energies, per Cr or Mn atom, are from rougher runs with fewer k-points, on the structure relaxed from parallel spins. Some spins of a parallel start turned over by themselves, so there is no relaxed parallel state to compare with. The list leaves out further states, from +308 up."]}}